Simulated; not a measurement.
{"formula": "SrCaFe2As2F2", "space_group": "P4mm", "property": "dielectric response", "method": {"name": "r²SCAN finite displacements for the vibrations and the Born charges, by forces and Berry phases, and PBEsol+U (U = 3.5 eV on Fe) perturbation theory for the electronic permittivity, at 0 K, in its magnetic order and averaged over that order's domains", "program": "dft", "known_error": "In our tests on magnetic insulators, nearly all with a U, PBEsol's electronic permittivity on its own structures was typically 17% above the measured one (17 crystals, whose mean errors ran from 5 to 40%), and in CrN, where it stood in as it does here, both permittivities were about 35% above those of one measured film."}, "notes": ["The indices and the reflectance, at normal incidence, hold well below the gap and above the vibrations, and the polarisability is by Clausius and Mossotti's relation. A single permittivity is a mean over directions, and the single index and the reflectance follow from the mean electronic permittivity. The principal indices are listed lowest first, and the birefringence is their spread.", "Tensors have x along a and y in the plane of a and b, and a Born tensor is that of the atom at its site's listed position, with a row for each direction of the field. An element's sites are numbered in the structure's order.", "The listed frequencies are harmonic, at Γ and transverse, with each degenerate set given once. Stability away from Γ wasn't calculated.", "The static permittivity is for a cell that keeps its shape, so it leaves out any part from a piezoelectric strain.", "The remaining notes are on the crystal's structure and ground state.", "In square sheets of Fe in tetrahedra, r²SCAN gives moments that are too large, and often a gap. Real crystals with such sheets are mostly metals, with smaller moments or, as in FeSe and LiFeAs, no magnetic order.", "r²SCAN can choose the wrong magnetic order, or give one to a crystal that really has none."], "caution": "Some of these results are doubtful; see the notes after them.", "structure": {"cell": {"a": 3.978, "c": 8.791}, "sites": [["Sr", "1a", 0, 0, 0], ["Ca", "1b", 0.5, 0.5, 0.3082], ["Fe", "2c", 0.5, 0, 0.6487], ["As", "1a", 0, 0, 0.488], ["As", "1b", 0.5, 0.5, 0.811], ["F", "2c", 0.5, 0, 0.1664]], "relaxed_in": "r²SCAN", "starting_structure": "a calculated one from the Open Quantum Materials Database"}, "values": {"static_permittivity": 22.0, "electronic_permittivity": 15.5, "ionic_permittivity": 6.44, "refractive_index": 3.94, "principal_refractive_indices": [2.254, 4.557, 4.557], "birefringence": 2.303, "reflectance_below_the_gap": 0.354, "electronic_polarisability_Å3_per_formula_unit": 27.5, "static_permittivity_tensor": [[26.3, 0, 0], [0, 26.3, 0], [0, 0, 13.4]], "electronic_permittivity_tensor": [[20.8, 0, 0], [0, 20.8, 0], [0, 0, 5.08]], "born_charges_e": [{"site": "Sr", "mean": 2.91, "tensor": [[2.59, 0, 0], [0, 2.59, 0], [0, 0, 3.55]]}, {"site": "Ca", "mean": 2.96, "tensor": [[2.71, 0, 0], [0, 2.71, 0], [0, 0, 3.45]]}, {"site": "Fe", "mean": 0.41, "tensor": [[0.67, 0, 0], [0, 0.54, 0], [0, 0, 0.03]]}, {"site": "As1", "mean": -1.62, "tensor": [[-1.94, 0, 0], [0, -1.94, 0], [0, 0, -0.98]]}, {"site": "As2", "mean": -1.63, "tensor": [[-1.9, 0, 0], [0, -1.9, 0], [0, 0, -1.1]]}, {"site": "F", "mean": -1.72, "tensor": [[-1.37, 0, 0], [0, -1.31, 0], [0, 0, -2.49]]}], "infrared_active_frequencies_cm-1": [88, 113, 114, 144, 174, 229, 231, 245, 254, 255, 302, 318], "permittivity_that_each_adds": [1.59, 1.37, 0.05, 0.02, 0.0, 0.0, 0.27, 1.7, 0.5, 0.03, 0.9, 0.0], "other_optical_frequencies_cm-1": [202, 236], "highest_polar_longitudinal_frequency_cm-1": 398}, "ground_state": {"method": "r²SCAN", "program": "dft", "energy_above_hull_meV_per_atom": 4, "magnetic_order": "antiferromagnetic"}, "notes_on_the_results": {"notes": ["For one entry of the Born tensor of the site Fe, r²SCAN gives 0.54 e and HSE06 gives −12.81 e. So large a difference is rare in our runs, and either calculation's Born charges may be far off, as may any figure that rests on them.", "Perturbation theory here doesn't take r²SCAN with spin, so the electronic permittivity is PBEsol+U's, on the same structure. HSE06 gave no electronic permittivity. The response to a field didn't converge with the k-points of our usual mesh, and no finer one was run. So PBEsol stood in for HSE06, with a U of 3.5 eV on Fe. In our tests PBEsol+U's value was 8 to 34% above HSE06's in seven magnets, and 81% in one with a narrow gap, so it doesn't compare well with another crystal's in HSE06.", "Of the 6.44 that the ions add to the mean permittivity, 1.70 comes from the vibration at 245 cm⁻¹ (kinetic energy 70% F and 22% Ca), 1.59 from that at 88 cm⁻¹ (34% Sr, 21% Fe, 19% As, 13% F and 12% Ca) and 1.37 from that at 113 cm⁻¹ (43% Sr, 23% As, 15% Ca and 14% Fe). The polar vibrations' mean frequency, weighted by what each adds and taken over inverse squares, is 132 cm⁻¹.", "The lowest optical vibration's kinetic energy is 34% Sr, 21% Fe, 19% As, 13% F and 12% Ca, and the highest one's 97% F.", "With so narrow a gap the electronic permittivity can be far off.", "Whether it has a gap depends on its magnetic state, since it is a metal in at least one other that was tried.", "A comparison in PBEsol, with a U of 3.5 eV on Fe, on the crystal relaxed again, gave no result. One of its runs stopped before its end. That relaxation, and any run in PBEsol with phonons or Berry phases, count in this record's times, but not in its values.", "A separate calculation in HSE06, on the structure that is given, and free to go on to a finer k-mesh, gave a mean electronic permittivity of 50.95.", "The remaining notes are on the crystal's structure and ground state.", "In its magnetic order, a distortion strains the crystal by up to 1.5%, which is averaged out in the structure that is given."]}, "run_times": {"this_property": ["r²SCAN finite-difference Γ-point phonons with their ground state (16 atoms, 147 k-points, spin-polarised): 6.8 min on 16 vCPUs (AMD EPYC).", "r²SCAN single point with Berry-phase polarisation, 19 runs (16 atoms, 7×7×7 k-mesh, spin-polarised): 24 s to 1.7 min each on 16 vCPUs (AMD EPYC), summing to 23 min.", "HSE06 single point (16 atoms, 32 k-points, spin-polarised): 49 s on 16 vCPUs (AMD EPYC).", "HSE06 DFPT permittivity and Born charges with their ground state (16 atoms, 32 k-points, spin-polarised): 73 min on 32 vCPUs (AMD EPYC).", "PBEsol+U single point, 6 runs (16 atoms, spin-polarised): from 15 s (32 k-points) to 78 s (147 k-points) on 4 vCPUs (AMD EPYC), summing to 3.1 min.", "PBEsol+U single point (16 atoms, 192 k-points, spin-polarised): 21 s on 16 vCPUs (AMD EPYC).", "PBEsol+U search for the lowest filling of the orbitals (16 atoms, 9 k-points, spin-polarised, light settings): 28 s on 4 vCPUs (AMD EPYC).", "PBEsol+U single point with band energies, 6 runs (16 atoms, 147 k-points, spin-polarised): from 18 s (bands at 45 k-points) to 48 s (bands at 95 k-points) on 16 vCPUs (AMD EPYC), summing to 3.0 min.", "PBEsol+U DFPT permittivity and Born charges with their ground state (16 atoms, 147 k-points, 392-point k-mesh for the density and further k-points of its own for the field's response, spin-polarised): 3.4 min on 32 vCPUs (AMD EPYC).", "PBEsol+U relaxation (16 atoms, 64 k-points, spin-polarised, 5 steps): 17 s on 16 vCPUs (AMD EPYC).", "PBEsol+U DFPT Γ-point phonons, permittivity and Born charges with their ground state, unfinished (16 atoms, 147 k-points, spin-polarised): 75 min on 16 vCPUs (AMD EPYC).", "Together these used 70 vCPU-hours."]}}